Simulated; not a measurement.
{"formula": "SrAu2O4", "space_group": "I4_1/a", "property": "surface energy and band edges", "of": {"face": "(1 2 1)", "terminations": ["Au, with O at 0.64 Å beneath it as cut", "O, with O at 0.28 Å and Sr at 0.37 Å beneath it as cut"]}, "method": {"name": "r²SCAN on a slab, with HSE06 for the band edges that are marked so", "program": "dft", "known_error": "In our tests on ten faces, ionisation energies were on average 0.4 eV off in HSE06 and 0.8 in r²SCAN, and up to 1.1 and 1.7 too low (MgO), and seven faces' affinities 0.3 and 0.4 eV off on average, and up to 0.9 and 1.2; the surface energy is untested."}, "notes": ["The band edges given are the crystal's own.", "The surface stress is rough: in our test on one face of a metal, it went from 0.8 to 1.9 N/m with the mesh and the thickness.", "The cut breaks 8.2 Sr–O (2.61 to 2.64 Å) and 5.5 Au–O (2.01 Å) bonds per nm², for the two new faces together.", "The slab's two sides differ, so its energy and stress are their means, and any pair of numbers is in the order of the terminations.", "The slab is bare and stoichiometric. A learned potential (PET-OMat) chose its cut and starting positions, from which r²SCAN relaxed it, with its middle held. A reconstruction may have been missed.", "The remaining notes are on the crystal's structure and ground state.", "In our tests on compounds of Rh, Ir, Pd, Pt or Au with oxygen or a halogen, the gap in r²SCAN was typically 30 to 50% narrower than HSE06's, which may itself be too wide.", "With spin–orbit coupling a gap in r²SCAN is usually too narrow, so it needn't be nearer the real one than the gap without."], "caution": "Some of these results are doubtful; see the notes after them.", "values": {"mean_surface_energy_J_per_m2": 1.33, "ionisation_energy_eV": [6.1, 5.88], "electron_affinity_eV": [4.15, 3.93], "ionisation_energy_hse06_eV": [7.07, 6.58], "electron_affinity_hse06_eV": [3.82, 3.32], "work_function_eV": [5.67, 5.45], "mean_tensile_surface_stress_averaged_over_directions_N_per_m": 0.8, "outer_atoms_move_out_from_slab_middle_A": [{"Au": -0.71}, {"O": -0.18}]}, "structure": {"origin_choice": 2, "cell": {"a": 6.213, "c": 10.188}, "sites": [["Sr", "4a", 0, 0.25, 0.125], ["Au", "8d", 0, 0, 0.5], ["O", "16f", 0.151, 0.4692, 0.3268]], "relaxed_in": "r²SCAN", "starting_structure": "a measured one from the Crystallography Open Database", "slab": {"atoms": 84, "thickness_A": 16.1, "surface_cell": {"a": 6.73, "b": 11.07, "gamma": 80.2}}}, "ground_state": {"method": "r²SCAN", "program": "dft", "energy_above_hull_meV_per_atom": 0, "magnetic_order": "none"}, "notes_on_the_results": {"notes": ["Relaxing moves O atoms by up to 1.3 Å, so the values are of a face that has rearranged, and may no longer end as it was cut.", "The slab has next to no gap, because its faces have states of their own or charge passes between them. Moments or a larger reconstruction could open a gap and lower the energy.", "HSE06 was run on a mesh that is coarse for a slab with no gap, so its band edges are less sure.", "The values leave out spin–orbit coupling, which takes the crystal's gap from 1.95 to 1.84 eV, and can move both band edges.", "Another cut of this face gives 1.33 J/m²."]}, "run_times": {"this_property": ["The learned potential PET-OMat, first guess at the structure, which DFT may not use (14 atoms): 11 s on 4 vCPUs (Intel Xeon).", "The learned potential PET-OMat, screening and relaxations of candidate slabs, 3 runs (at most 128 atoms): from 90 s (1 face) to 8.6 min (12 faces) on 16 vCPUs (AMD EPYC), summing to 12 min.", "r²SCAN single point, 24 runs: from 7 s (28 atoms, 36 k-points) to 7.4 min (168 atoms, 25 k-points, cell with vacuum) on 16 vCPUs (AMD EPYC), summing to 55 min.", "r²SCAN single point, 3 runs (14 atoms): from 10 s to 17 s (both of those: 54 k-points) on 4 vCPUs (AMD EPYC), summing to 39 s.", "r²SCAN relaxation in a fixed cell, 11 runs (cell with vacuum): from 43 s (56 atoms, 6 k-points, 6 steps) to 6.9 min (168 atoms, 12 k-points, 6 steps) on 16 vCPUs (AMD EPYC), summing to 34 min.", "r²SCAN single point with band energies, 3 runs (cell with vacuum): from 3.3 min (140 atoms, 6 k-points, bands at 17 k-points) to 10 min (168 atoms, 25 k-points, bands at 14 k-points) on 16 vCPUs (AMD EPYC), summing to 20 min.", "r²SCAN single point with band energies, 2 runs (14 atoms, bands at 1 k-point): 7 s (32 k-points) and 8 s (4×4×4 k-mesh) on 4 vCPUs (AMD EPYC).", "HSE06 single point with band energies (14 atoms, 4×4×4 k-mesh, bands at 2 k-points): 24 s on 16 vCPUs (AMD EPYC).", "HSE06 single point, 2 runs (cell with vacuum): 39 min (84 atoms, 2 k-points) and 77 min (56 atoms, 6 k-points) on 16 vCPUs (AMD EPYC).", "HSE06 single point (112 atoms, 4 k-points, cell with vacuum): 2.3 h on 32 vCPUs (AMD EPYC).", "HSE06 single point, unfinished (56 atoms, 8 k-points, cell with vacuum): 6.3 h on 16 vCPUs (AMD EPYC).", "Together these used 238 vCPU-hours.", "These runs were for 6 cuts of its faces together."]}}